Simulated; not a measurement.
{"formula": "LiCr3O8", "space_group": "C2/m", "property": "Bader charges", "method": {"name": "r²SCAN+U (U = 1 eV on Cr), with Bader's analysis of the density", "program": "our DFT code", "known_error": "In our tests on over 100 crystals, our DFT code's and VASP's mean charges of an element differed by 0.01 e in the median, and by about 0.3 e at most, in perchlorates, where our DFT code's match a calculation with all the electrons."}, "notes": ["Sites are numbered by element in the order of the structure's list, and are given only where an element's atoms differ by 0.05 e or more.", "A Bader charge is not an oxidation state: in a salt it's usually smaller, and in an alloy it also counts how the atoms share the space.", "Our own script averages the atoms' charges, and gives any maximum of the density on a bond between two like atoms of a non-metal or metalloid to those atoms.", "The remaining notes are on the crystal's structure and ground state.", "In our tests on oxides, the gap in r²SCAN with a U missed measured ones by 0.5 eV on average, and was about as often too wide as too narrow.", "r²SCAN+U can choose the wrong magnetic order, or give one to a crystal that really has none."], "values": {"mean_charges_e": {"Li": 0.92, "Cr": 2.13, "O": -0.92}, "charges_of_unlike_sites_e": {"Cr1": 1.98, "Cr2": 2.21, "O1": -0.89, "O2": -0.75, "O3": -1.01}, "mean_basin_volumes_Å3": {"Li": 3.2, "Cr": 7.3, "O": 14.4}}, "structure": {"cell": {"a": 8.289, "b": 5.452, "c": 6.216, "beta": 91.16}, "sites": [["Li", "2a", 0, 0, 0], ["Cr", "2c", 0, 0, 0.5], ["Cr", "4i", 0.3567, 0, 0.2573], ["O", "4i", 0.2319, 0, 0.4574], ["O", "4i", 0.2575, 0, 0.0375], ["O", "8j", 0.0274, 0.2461, 0.7302]], "relaxed_in": "r²SCAN+U (U = 1 eV on Cr)", "starting_structure": "a calculated one from the Alexandria database"}, "ground_state": {"method": "r²SCAN+U", "program": "our DFT code", "energy_above_hull_meV_per_atom": 0, "magnetic_order": "antiferromagnetic"}, "run_times": {"this_property": ["Our DFT code, r²SCAN+U single point with Bader charges (24 atoms, 144 k-points, spin-polarised): 41 s on 16 vCPUs (Intel Xeon)."]}}